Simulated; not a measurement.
{"formula": "Zr2OS3", "space_group": "C2/m", "property": "Bader charges", "method": {"name": "r²SCAN, with Bader's analysis of the density", "program": "our DFT code", "known_error": "In our tests on over 100 crystals, our DFT code's and VASP's mean charges of an element differed by 0.01 e in the median, and by about 0.3 e at most, in perchlorates, where our DFT code's match a calculation with all the electrons."}, "notes": ["Sites are numbered by element in the order of the structure's list, and are given only where an element's atoms differ by 0.05 e or more.", "A Bader charge is not an oxidation state: in a salt it's usually smaller, and in an alloy it also counts how the atoms share the space.", "Our own script averages the atoms' charges, and gives any maximum of the density on a bond between two like atoms of a non-metal or metalloid to those atoms.", "The remaining notes are on the crystal's structure and ground state.", "The gap in r²SCAN is typically 20 to 30% too narrow, by our tests."], "structure": {"cell": {"a": 14.37, "b": 3.705, "c": 9.599, "beta": 117.14}, "sites": [["Zr", "4i", 0.0967, 0, 0.4405], ["Zr", "4i", 0.3541, 0, 0.188], ["O", "4i", 0.0698, 0, 0.6446], ["S", "4i", 0.1559, 0, 1.0009], ["S", "4i", 0.2749, 0, 0.3806], ["S", "4i", 0.4512, 0, 0.7602]], "relaxed_in": "r²SCAN", "starting_structure": "a calculated one from the Alexandria database"}, "values": {"mean_charges_e": {"Zr": 2.29, "O": -1.36, "S": -1.08}, "charges_of_unlike_sites_e": {"S1": -1.05, "S2": -1.14, "S3": -1.04}, "mean_basin_volumes_Å3": {"Zr": 11.8, "O": 12.8, "S": 25.7}}, "ground_state": {"method": "r²SCAN", "program": "our DFT code", "energy_above_hull_meV_per_atom": 81, "magnetic_order": "none"}, "run_times": {"this_property": ["Our DFT code, r²SCAN single point with Bader charges (12 atoms, 200 k-points): 21 s on 4 vCPUs (AMD EPYC)."]}}